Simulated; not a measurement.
{"formula": "HfFeB3", "space_group": "Cmcm", "property": "plasma frequency and Fermi velocity", "method": {"name": "r²SCAN", "program": "The DFT code and BoltzTraP2 26.3.1", "known_error": "In our tests on 28 metals, its plasma frequencies missed the measured ones by 13% in the median and were mostly too high, most of all in the magnets Fe and FeSn, at 1.7 and 2.6 times the measured."}, "notes": ["The sums over the Fermi surface are at 300 K, without spin–orbit coupling, averaged over magnetic domains. The plasma frequency is Drude's, unscreened. All electrons are taken to have one mean free path λ, which isn't calculated. Correlations that make electrons heavier are left out.", "These are the figures of the magnetic order that is given, and can change much with that order.", "The remaining notes are on the crystal's structure and ground state.", "r²SCAN puts the magnetic metals Cr, Fe and Co too low in energy beside many of their compounds, so one that has been made can seem unstable, most of all where that element is among its competing phases.", "r²SCAN can give a metal moments that are too large, or that the real one lacks, and can choose the wrong order."], "caution": "Some of these results are doubtful; see the notes after them.", "structure": {"cell": {"a": 3.358, "b": 18.104, "c": 3.071}, "sites": [["Hf", "4c", 0, 0.0761, 0.25], ["Fe", "4c", 0, 0.7943, 0.25], ["B", "4c", 0, 0.3718, 0.25], ["B", "4c", 0, 0.475, 0.25], ["B", "4c", 0, 0.6791, 0.25]], "relaxed_in": "r²SCAN", "starting_structure": "a calculated one from the Alexandria database"}, "values": {"plasma_frequency_eV": 1.92, "rms_fermi_velocity_1e5_m_per_s": 2.59, "resistivity_times_mean_free_path_1e-16_ohm_m2": 37.7, "lowest_plasma_frequency_eV": 1.63, "highest_plasma_frequency_eV": 2.11, "resistivity_times_mean_free_path_along_best_axis_1e-16_ohm_m2": 30.0, "resistivity_times_mean_free_path_along_worst_axis_1e-16_ohm_m2": 50.1}, "ground_state": {"method": "r²SCAN", "program": "dft", "energy_above_hull_meV_per_atom": 102, "magnetic_order": "antiferromagnetic"}, "notes_on_the_results": {"notes": ["The plasma frequency is 2.11 eV along c, 2.00 along b and 1.63 along a, with a root mean square of 1.92. On their own k-mesh, these sums have 0.20 states per eV and atom at the Fermi level.", "The resistivity times λ is 30.0 × 10⁻¹⁶ Ω m² along c, 38.0 along b and 50.1 along a, with a harmonic mean of 37.7.", "A check of the slopes at some points suggests that the interpolation makes the plasma frequency about 3% too low.", "The remaining notes are on the crystal's structure and ground state.", "In its magnetic order, a distortion strains the crystal by up to 0.3% and shifts atoms by up to 0.02 Å, which is averaged out in the structure that is given."]}, "run_times": {"this_property": ["r²SCAN single point with band energies, 43 runs (20 atoms, 448 k-points, spin-polarised): from 44 s (bands at 617 k-points) to 2.9 min (bands at 639 k-points) on 16 vCPUs, summing to 76 min.", "BoltzTraP2, band interpolation and Boltzmann transport, 4 runs (20 atoms, 14 bands): from 4 s (116 irreducible k-points) to 28 s (2,241 irreducible k-points) on 4 vCPUs (AMD EPYC), summing to 41 s.", "BoltzTraP2, band interpolation and Boltzmann transport, 2 runs (20 atoms, 14 bands): 83 s (6,171 irreducible k-points) and 7.7 min (12,768 irreducible k-points) on 32 vCPUs (Intel Xeon).", "Together these used 25 vCPU-hours."]}}